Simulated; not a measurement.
{"series": "Wet etching of Si(OH)₃–SiH₂F, with 3 further water molecules", "what_changes": "the etchant", "about": "These values are gathered from the members' own records, and the series may have further members that aren't given here. A pair of members is compared in the methods that have both. The methods disagree on it if two put it in opposite orders, each by more than any stated margin, and it's otherwise too close to tell if one is within that margin. Signs are counted likewise. A percentage is null where the mean size is within the margin. Agreement between methods doesn't show that they're right.", "quantities": [{"quantity": "the free-energy barrier at 25 °C, in kJ/mol, as the largest rise from the separate reactants, their complex or an intermediate", "methods_and_checks": ["Each cluster is a free molecule, whose name gives the bond that breaks after a dash, or as atoms 1 and 2 of its SMILES, and one step's rate isn't a film's etch rate. The functionals' values are def2-TZVPD single points by PySCF 2.15.1, in SMD water unless another continuum is named, on B3LYP-D4's structures, which a learned potential proposed, and with B3LYP-D4's vibrations. Any CCSD(T) is Psi4 1.11's DLPNO, with MP2's correction to the basis limit and ωB97M-V's solvation. The separate reactants are the cluster alone, and the etchant with its waters, each at 1 mol/L but for water, which is pure. Every method's barrier is along the path whose top is the lowest found by ωB97M-V, though it may start from a minimum beside that path, and every method's highest free energy is on that same path, which needn't be the lowest by the other methods. These calculations missed their check against measurements. ωB97M-V's barriers are 13 kJ/mol (17%) off on average for molecules in water, and order 49 of 53 clearly different pairs rightly, but its differences are about as far off as the measured ones are large. Against films' etch rates it's 27 kJ/mol (30%) off for Si, Ge and their compounds, and 44 (54%) too low for metals' oxides. It orders only 24 of 35 clear pairs of films rightly, and wrongly makes nitride faster than silica in dilute HF, and Ge slower than Si in H₂O₂.", {"for": ["OH⁻"], "about": "Water's own path also runs in such a bath, so a barrier above water's doesn't mean that this etchant slows the step."}, {"for": ["H₂O₂, as an oxidant", "HO₂⁻, as an oxidant", "peracetic acid, as an oxidant"], "about": "In our oxidations by peroxides, ωB97M-V is on average 14 kJ/mol (about 12% of the barrier) above CCSD(T) at 100 highest saddles whose O–O is over 1.7 Å, by up to 49, but on average level with it at 292 shorter ones. So a barrier with a long O–O is probably too high, and its choice between two mechanisms with unlike O–O lengths is unreliable."}, {"for": ["H₂O₂, as an oxidant", "HO₂⁻, as an oxidant", "peracetic acid, as an oxidant"], "about": "The products' complex is the lowest oxidised form that was found, which may lie further steps beyond the last saddle."}], "members": [{"member": "water", "note": "Associative.", "ωB97M-V": 97.0, "PBE0-D3(BJ)": 96.7, "r²SCAN-D4": 91.7, "LC-ωPBE-D3(BJ)": 112.8, "CCSD(T)": 114.2, "ωB97M-V in C-PCM": 104.0}, {"member": "OH⁻", "note": "Associative.", "ωB97M-V": 45.0, "PBE0-D3(BJ)": 53.4, "r²SCAN-D4": 52.3, "LC-ωPBE-D3(BJ)": 52.2, "CCSD(T)": 51.6, "ωB97M-V in C-PCM": 46.9}, {"member": "HF", "note": "Associative.", "ωB97M-V": 74.0, "PBE0-D3(BJ)": 79.8, "r²SCAN-D4": 74.5, "LC-ωPBE-D3(BJ)": 96.1, "CCSD(T)": 88.5, "ωB97M-V in C-PCM": 85.1}, {"member": "F⁻", "note": "Associative.", "ωB97M-V": 43.9, "PBE0-D3(BJ)": 51.8, "r²SCAN-D4": 50.1, "LC-ωPBE-D3(BJ)": 70.4, "CCSD(T)": 52.1, "ωB97M-V in C-PCM": 37.5}, {"member": "HF₂⁻", "note": "Associative.", "ωB97M-V": 64.5, "PBE0-D3(BJ)": 68.4, "r²SCAN-D4": 60.3, "LC-ωPBE-D3(BJ)": 89.8, "CCSD(T)": 78.8, "ωB97M-V in C-PCM": 57.8}, {"member": "H₂O₂, as an oxidant", "note": "Oxidation in several steps.", "ωB97M-V": 65.6, "PBE0-D3(BJ)": 57.2, "r²SCAN-D4": 29.7, "LC-ωPBE-D3(BJ)": 81.2, "CCSD(T)": 74.8, "ωB97M-V in C-PCM": 66.4}, {"member": "HO₂⁻, as an oxidant", "note": "Oxidation in several steps.", "ωB97M-V": 33.5, "PBE0-D3(BJ)": 27.1, "r²SCAN-D4": 6.2, "LC-ωPBE-D3(BJ)": 49.5, "CCSD(T)": 22.7, "ωB97M-V in C-PCM": 34.2}, {"member": "peracetic acid, as an oxidant", "note": "Oxidation in several steps. Its record lists a doubt.", "ωB97M-V": 58.8, "PBE0-D3(BJ)": 47.6, "r²SCAN-D4": 25.7, "LC-ωPBE-D3(BJ)": 71.9, "ωB97M-V in C-PCM": 63.2}], "agreement": {"margin": 4.0, "all methods": {"on_each_member's_sign": {"agree": 8, "disagree": 0}, "on_each_pair's_order": {"agree": 18, "disagree": 7, "too_close_to_tell": 3}}, "PBE0-D3(BJ) against ωB97M-V": {"on_each_member's_sign": {"agree": 8, "disagree": 0}, "on_each_pair's_order": {"agree": 23, "disagree": 2, "too_close_to_tell": 3}, "mean_difference": -0.0375, "mean_absolute_difference_as_percent_of_the_mean_size": 10.8, "mean_absolute_difference_in_changes_between_members_as_percent_of_their_mean_size": 39.2}, "r²SCAN-D4 against ωB97M-V": {"on_each_member's_sign": {"agree": 8, "disagree": 0}, "on_each_pair's_order": {"agree": 21, "disagree": 4, "too_close_to_tell": 3}, "mean_difference": -11.5, "mean_absolute_difference_as_percent_of_the_mean_size": 24.8, "mean_absolute_difference_in_changes_between_members_as_percent_of_their_mean_size": 88.1}, "LC-ωPBE-D3(BJ) against ωB97M-V": {"on_each_member's_sign": {"agree": 8, "disagree": 0}, "on_each_pair's_order": {"agree": 24, "disagree": 0, "too_close_to_tell": 4}, "mean_difference": 17.7, "mean_absolute_difference_as_percent_of_the_mean_size": 29.4, "mean_absolute_difference_in_changes_between_members_as_percent_of_their_mean_size": 32.6}, "ωB97M-V in C-PCM against ωB97M-V": {"on_each_member's_sign": {"agree": 8, "disagree": 0}, "on_each_pair's_order": {"agree": 23, "disagree": 1, "too_close_to_tell": 4}, "mean_difference": 1.6, "mean_absolute_difference_as_percent_of_the_mean_size": 8.1, "mean_absolute_difference_in_changes_between_members_as_percent_of_their_mean_size": 30.8}, "CCSD(T) against ωB97M-V": {"on_each_member's_sign": {"agree": 7, "disagree": 0}, "on_each_pair's_order": {"agree": 19, "disagree": 0, "too_close_to_tell": 2}, "mean_difference": 8.46, "mean_absolute_difference_as_percent_of_the_mean_size": 19.1, "mean_absolute_difference_in_changes_between_members_as_percent_of_their_mean_size": 39.0}}}, {"quantity": "the path's highest free energy above the separate reactants at 25 °C, in kJ/mol", "methods_and_checks": ["Each cluster is a free molecule, whose name gives the bond that breaks after a dash, or as atoms 1 and 2 of its SMILES, and one step's rate isn't a film's etch rate. The functionals' values are def2-TZVPD single points by PySCF 2.15.1, in SMD water unless another continuum is named, on B3LYP-D4's structures, which a learned potential proposed, and with B3LYP-D4's vibrations. Any CCSD(T) is Psi4 1.11's DLPNO, with MP2's correction to the basis limit and ωB97M-V's solvation. The separate reactants are the cluster alone, and the etchant with its waters, each at 1 mol/L but for water, which is pure. Every method's barrier is along the path whose top is the lowest found by ωB97M-V, though it may start from a minimum beside that path, and every method's highest free energy is on that same path, which needn't be the lowest by the other methods. These calculations missed their check against measurements. ωB97M-V's barriers are 13 kJ/mol (17%) off on average for molecules in water, and order 49 of 53 clearly different pairs rightly, but its differences are about as far off as the measured ones are large. Against films' etch rates it's 27 kJ/mol (30%) off for Si, Ge and their compounds, and 44 (54%) too low for metals' oxides. It orders only 24 of 35 clear pairs of films rightly, and wrongly makes nitride faster than silica in dilute HF, and Ge slower than Si in H₂O₂.", {"for": ["OH⁻"], "about": "Water's own path also runs in such a bath, so a barrier above water's doesn't mean that this etchant slows the step."}, {"for": ["H₂O₂, as an oxidant", "HO₂⁻, as an oxidant", "peracetic acid, as an oxidant"], "about": "In our oxidations by peroxides, ωB97M-V is on average 14 kJ/mol (about 12% of the barrier) above CCSD(T) at 100 highest saddles whose O–O is over 1.7 Å, by up to 49, but on average level with it at 292 shorter ones. So a barrier with a long O–O is probably too high, and its choice between two mechanisms with unlike O–O lengths is unreliable."}, {"for": ["H₂O₂, as an oxidant", "HO₂⁻, as an oxidant", "peracetic acid, as an oxidant"], "about": "The products' complex is the lowest oxidised form that was found, which may lie further steps beyond the last saddle."}], "members": [{"member": "water", "ωB97M-V": 97.0, "PBE0-D3(BJ)": 96.7, "r²SCAN-D4": 91.7, "LC-ωPBE-D3(BJ)": 112.8, "CCSD(T)": 114.2, "ωB97M-V in C-PCM": 104.0}, {"member": "OH⁻", "ωB97M-V": 25.4, "PBE0-D3(BJ)": 30.6, "r²SCAN-D4": 26.1, "LC-ωPBE-D3(BJ)": 38.8, "CCSD(T)": 31.9, "ωB97M-V in C-PCM": 21.1}, {"member": "HF", "ωB97M-V": 74.0, "PBE0-D3(BJ)": 79.8, "r²SCAN-D4": 74.5, "LC-ωPBE-D3(BJ)": 96.1, "CCSD(T)": 88.5, "ωB97M-V in C-PCM": 85.1}, {"member": "F⁻", "ωB97M-V": 43.9, "PBE0-D3(BJ)": 51.8, "r²SCAN-D4": 50.1, "LC-ωPBE-D3(BJ)": 70.4, "CCSD(T)": 52.1, "ωB97M-V in C-PCM": 37.5}, {"member": "HF₂⁻", "ωB97M-V": 64.5, "PBE0-D3(BJ)": 68.4, "r²SCAN-D4": 60.3, "LC-ωPBE-D3(BJ)": 89.8, "CCSD(T)": 78.8, "ωB97M-V in C-PCM": 57.8}, {"member": "H₂O₂, as an oxidant", "ωB97M-V": 65.6, "PBE0-D3(BJ)": 57.2, "r²SCAN-D4": 29.7, "LC-ωPBE-D3(BJ)": 81.2, "CCSD(T)": 74.8, "ωB97M-V in C-PCM": 66.4}, {"member": "HO₂⁻, as an oxidant", "ωB97M-V": 5.6, "PBE0-D3(BJ)": 1.5, "r²SCAN-D4": -6.2, "LC-ωPBE-D3(BJ)": 25.9, "CCSD(T)": 14.0, "ωB97M-V in C-PCM": -2.3}, {"member": "peracetic acid, as an oxidant", "ωB97M-V": 58.8, "PBE0-D3(BJ)": 47.6, "r²SCAN-D4": 25.7, "LC-ωPBE-D3(BJ)": 71.9, "ωB97M-V in C-PCM": 63.2}], "agreement": {"margin": 4.0, "all methods": {"on_each_member's_sign": {"agree": 7, "disagree": 1}, "on_each_pair's_order": {"agree": 21, "disagree": 4, "too_close_to_tell": 3}}, "PBE0-D3(BJ) against ωB97M-V": {"on_each_member's_sign": {"agree": 7, "disagree": 0, "too_close_to_tell": 1}, "on_each_pair's_order": {"agree": 26, "disagree": 1, "too_close_to_tell": 1}, "mean_difference": -0.15, "mean_absolute_difference_as_percent_of_the_mean_size": 10.8, "mean_absolute_difference_in_changes_between_members_as_percent_of_their_mean_size": 24.8}, "r²SCAN-D4 against ωB97M-V": {"on_each_member's_sign": {"agree": 7, "disagree": 1}, "on_each_pair's_order": {"agree": 22, "disagree": 2, "too_close_to_tell": 4}, "mean_difference": -10.4, "mean_absolute_difference_as_percent_of_the_mean_size": 22.5, "mean_absolute_difference_in_changes_between_members_as_percent_of_their_mean_size": 52.6}, "LC-ωPBE-D3(BJ) against ωB97M-V": {"on_each_member's_sign": {"agree": 8, "disagree": 0}, "on_each_pair's_order": {"agree": 26, "disagree": 0, "too_close_to_tell": 2}, "mean_difference": 19.0, "mean_absolute_difference_as_percent_of_the_mean_size": 35.0, "mean_absolute_difference_in_changes_between_members_as_percent_of_their_mean_size": 18.6}, "ωB97M-V in C-PCM against ωB97M-V": {"on_each_member's_sign": {"agree": 7, "disagree": 0, "too_close_to_tell": 1}, "on_each_pair's_order": {"agree": 25, "disagree": 1, "too_close_to_tell": 2}, "mean_difference": -0.25, "mean_absolute_difference_as_percent_of_the_mean_size": 11.2, "mean_absolute_difference_in_changes_between_members_as_percent_of_their_mean_size": 25.1}, "CCSD(T) against ωB97M-V": {"on_each_member's_sign": {"agree": 7, "disagree": 0}, "on_each_pair's_order": {"agree": 20, "disagree": 0, "too_close_to_tell": 1}, "mean_difference": 11.2, "mean_absolute_difference_as_percent_of_the_mean_size": 20.8, "mean_absolute_difference_in_changes_between_members_as_percent_of_their_mean_size": 12.9}}}, {"quantity": "the free energy of the whole reaction with the neutral reagent, between separate molecules with no explicit water at 25 °C, in kJ/mol", "methods_and_checks": ["Each cluster is a free molecule, whose name gives the bond that breaks after a dash, or as atoms 1 and 2 of its SMILES, and one step's rate isn't a film's etch rate. The functionals' values are def2-TZVPD single points by PySCF 2.15.1, in SMD water unless another continuum is named, on B3LYP-D4's structures, which a learned potential proposed, and with B3LYP-D4's vibrations. Any CCSD(T) is Psi4 1.11's DLPNO, with MP2's correction to the basis limit and ωB97M-V's solvation. The separate reactants are the cluster alone, and the etchant with its waters, each at 1 mol/L but for water, which is pure.", "Against eight measured equilibria, ωB97M-V's net reactions are 28 kJ/mol (109%) too favourable for the four in which HF replaces a borate's OH, and 6 (47%) off on average for the rest.", {"for": ["HF"], "about": "Against the NBS tables (Wagman et al., J. Phys. Chem. Ref. Data 11, Suppl. 2, 1982), ωB97M-V in SMD hydrates a lone HF 14 kJ/mol (43%) too weakly, and a water 4 kJ/mol (16%) too strongly, which by itself makes the side with HF too high."}], "members": [{"member": "water", "ωB97M-V": -137.6, "PBE0-D3(BJ)": -117.8, "r²SCAN-D4": -132.2, "LC-ωPBE-D3(BJ)": -123.5, "CCSD(T)": -134.9, "ωB97M-V in C-PCM": -141.1}, {"member": "HF", "ωB97M-V": -171.8, "PBE0-D3(BJ)": -150.7, "r²SCAN-D4": -168.4, "LC-ωPBE-D3(BJ)": -156.5, "CCSD(T)": -170.0, "ωB97M-V in C-PCM": -172.9}, {"member": "H₂O₂, as an oxidant", "ωB97M-V": -582.2, "PBE0-D3(BJ)": -556.6, "r²SCAN-D4": -573.4, "LC-ωPBE-D3(BJ)": -569.8, "CCSD(T)": -593.9, "ωB97M-V in C-PCM": -584.1}, {"member": "peracetic acid, as an oxidant", "ωB97M-V": -585.5, "PBE0-D3(BJ)": -557.6, "r²SCAN-D4": -567.3, "LC-ωPBE-D3(BJ)": -574.2, "CCSD(T)": -594.5, "ωB97M-V in C-PCM": -585.5}], "agreement": {"margin": 4.0, "all methods": {"on_each_member's_sign": {"agree": 4, "disagree": 0}, "on_each_pair's_order": {"agree": 5, "disagree": 1}}, "PBE0-D3(BJ) against ωB97M-V": {"on_each_member's_sign": {"agree": 4, "disagree": 0}, "on_each_pair's_order": {"agree": 5, "disagree": 0, "too_close_to_tell": 1}, "mean_difference": 23.6, "mean_absolute_difference_as_percent_of_the_mean_size": 6.4, "mean_absolute_difference_in_changes_between_members_as_percent_of_their_mean_size": 1.6}, "r²SCAN-D4 against ωB97M-V": {"on_each_member's_sign": {"agree": 4, "disagree": 0}, "on_each_pair's_order": {"agree": 5, "disagree": 0, "too_close_to_tell": 1}, "mean_difference": 8.95, "mean_absolute_difference_as_percent_of_the_mean_size": 2.4, "mean_absolute_difference_in_changes_between_members_as_percent_of_their_mean_size": 2.7}, "LC-ωPBE-D3(BJ) against ωB97M-V": {"on_each_member's_sign": {"agree": 4, "disagree": 0}, "on_each_pair's_order": {"agree": 5, "disagree": 0, "too_close_to_tell": 1}, "mean_difference": 13.3, "mean_absolute_difference_as_percent_of_the_mean_size": 3.6, "mean_absolute_difference_in_changes_between_members_as_percent_of_their_mean_size": 0.8}, "CCSD(T) against ωB97M-V": {"on_each_member's_sign": {"agree": 4, "disagree": 0}, "on_each_pair's_order": {"agree": 5, "disagree": 0, "too_close_to_tell": 1}, "mean_difference": -4.05, "mean_absolute_difference_as_percent_of_the_mean_size": 1.7, "mean_absolute_difference_in_changes_between_members_as_percent_of_their_mean_size": 3.1}, "ωB97M-V in C-PCM against ωB97M-V": {"on_each_member's_sign": {"agree": 4, "disagree": 0}, "on_each_pair's_order": {"agree": 5, "disagree": 0, "too_close_to_tell": 1}, "mean_difference": -1.62, "mean_absolute_difference_as_percent_of_the_mean_size": 0.4, "mean_absolute_difference_in_changes_between_members_as_percent_of_their_mean_size": 0.6}}}]}